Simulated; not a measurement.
{"formula": "SrZr(AsO4)2", "space_group": "C2/m", "property": "phonon spectrum", "method": {"name": "harmonic phonons by finite displacements in r²SCAN", "program": "Our DFT code for the forces and phonopy 4.13 for the dynamical matrices, with our own scripts for the force constants, their interpolation and the sums", "known_error": "In our tests of r²SCAN, 11 of 136 crystals with a measured structure had an imaginary mode, and in 7 crystals whose lowest mode was at 20i to 73i cm⁻¹, VASP's lay within 9 cm⁻¹ of it. Those tests had phonopy's usual interpolation, and not this one, which hasn't been tested against measurement. It's least sure for the softest sound waves, which it can make too stiff or too soft, above all in layers, chains or molecules."}, "notes": ["The force constants are from frozen waves at 6 distinct wavevectors, on a superlattice that is at least 10 Å across.", "The LO–TO splitting is from Born charges and ε∞ found by perturbation theory in our DFT code with r²SCAN.", "The optical frequencies at Γ are without the shift of the longitudinal modes.", "The zone's boundary is listed only where a wave doubles the cell.", "A negative frequency is an imaginary one.", "Wavevectors q are in the reciprocal axes of the conventional cell.", "The remaining notes are on the crystal's structure and ground state.", "The gap in r²SCAN is typically 20 to 30% too narrow, by our tests."], "caution": "Some of these results are doubtful; see the notes after them.", "structure": {"cell": {"a": 8.453, "b": 5.604, "c": 7.6, "beta": 92.16}, "sites": [["Sr", "2a", 0, 0, 0], ["Zr", "2c", 0, 0, 0.5], ["As", "4i", 0.3668, 0, 0.7289], ["O", "4i", 0.2377, 0, 0.5549], ["O", "4i", 0.2931, 0, 0.9268], ["O", "8j", 0.0197, 0.2511, 0.2941]], "relaxed_in": "r²SCAN", "starting_structure": "a calculated one, made by putting other elements into a structure from the Materials Project or the Crystallography Open Database and relaxing it with the learned potential PET-OMat"}, "values": {"has_imaginary_modes": true, "most_imaginary_frequency_cm-1": -55, "most_imaginary_at": "q = (0, 0, 1/2)", "highest_frequency_cm-1": 960, "optical_frequencies_at_gamma_cm-1": [-41, 98, 109, 112, 129, 131, 162, 172, 172, 189, 221, 234, 248, 300, 311, 332, 332, 359, 373, 381, 383, 408, 417, 474, 515, 746, 774, 779, 807, 865, 897, 903, 947], "highest_longitudinal_frequency_at_gamma_cm-1": 951, "frequencies_at_zone_boundary_cm-1": {"q = (0, 0, 1/2)": [-55, 50, 64, 74, 78, 96, 111, 115, 161, 163, 169, 186, 193, 221, 226, 250, 287, 319, 334, 351, 359, 380, 382, 389, 407, 418, 513, 531, 747, 774, 780, 806, 894, 903, 944, 950], "q = (1, 0, 1/2)": [-49, 51, 72, 105, 109, 110, 114, 139, 143, 146, 177, 186, 203, 223, 223, 233, 260, 278, 334, 336, 362, 390, 411, 412, 417, 425, 487, 526, 747, 774, 795, 864, 875, 900, 910, 947], "q = (1/2, 1/2, 0)": [-36, 53, 70, 95, 107, 112, 133, 133, 167, 170, 177, 189, 203, 210, 247, 257, 266, 291, 322, 330, 357, 367, 383, 416, 439, 455, 476, 501, 766, 785, 794, 864, 878, 901, 906, 949], "q = (1, 0, 0)": [-31, 29, 76, 82, 84, 111, 127, 140, 143, 153, 172, 181, 204, 217, 232, 243, 267, 273, 331, 348, 356, 390, 395, 412, 422, 430, 504, 511, 747, 774, 795, 870, 871, 897, 909, 953], "q = (1/2, 1/2, 1/2)": [57, 58, 77, 85, 113, 114, 130, 142, 153, 172, 179, 181, 198, 213, 248, 254, 268, 292, 323, 331, 355, 370, 379, 415, 436, 452, 491, 494, 765, 790, 794, 860, 869, 895, 911, 950]}, "dispersion_cm-1": {"(ζ, 0, 0)": {"ζ = 0": [-41, 0, 0, 0, 100, 109, 112, 129, 131, 162, 172, 172, 191, 234, 248, 267, 300, 325, 332, 332, 359, 381, 383, 408, 417, 438, 479, 515, 746, 774, 807, 846, 880, 903, 944, 947], "ζ = 1/2*": [-26, 43, 53, 76, 101, 106, 108, 128, 137, 160, 168, 195, 202, 219, 233, 248, 276, 301, 330, 334, 375, 385, 389, 409, 424, 431, 478, 524, 747, 774, 801, 855, 879, 898, 920, 959], "ζ = 1": [-31, 29, 76, 82, 84, 111, 127, 140, 143, 153, 172, 181, 204, 217, 232, 243, 267, 273, 331, 348, 356, 390, 395, 412, 422, 430, 504, 511, 747, 774, 795, 870, 871, 897, 909, 953]}, "(0, ζ, 0)": {"ζ = 0": [0, 0, 0, 41, 98, 112, 114, 129, 131, 162, 172, 174, 189, 221, 248, 289, 300, 311, 332, 359, 373, 381, 383, 392, 408, 420, 474, 515, 774, 779, 807, 865, 887, 897, 903, 947], "ζ = 1/2*": [35, 50, 83, 102, 102, 117, 128, 132, 159, 172, 183, 192, 199, 207, 250, 256, 273, 294, 322, 327, 362, 363, 369, 425, 433, 455, 488, 490, 772, 783, 795, 862, 883, 900, 905, 943], "ζ = 3/4*": [-34, 35, 82, 102, 119, 119, 124, 128, 147, 167, 175, 177, 204, 213, 238, 253, 272, 274, 322, 337, 364, 376, 382, 419, 426, 447, 497, 504, 756, 778, 797, 865, 875, 899, 906, 948], "ζ = 1": [-31, 29, 76, 82, 84, 111, 127, 140, 143, 153, 172, 181, 204, 217, 232, 243, 267, 273, 331, 348, 356, 390, 395, 412, 422, 430, 504, 511, 747, 774, 795, 870, 871, 897, 909, 953]}, "(0, 0, ζ)": {"ζ = 0": [-41, 0, 0, 0, 98, 109, 112, 129, 150, 162, 172, 172, 202, 221, 234, 248, 300, 313, 332, 351, 359, 381, 383, 387, 408, 417, 515, 529, 746, 774, 779, 807, 894, 903, 947, 947], "ζ = 1/4*": [-48, 31, 40, 51, 90, 106, 112, 122, 154, 161, 172, 184, 196, 223, 228, 250, 292, 317, 333, 351, 359, 380, 383, 388, 407, 418, 514, 530, 747, 774, 780, 806, 894, 903, 945, 949], "ζ = 1/2": [-55, 50, 64, 74, 78, 96, 111, 115, 161, 163, 169, 186, 193, 221, 226, 250, 287, 319, 334, 351, 359, 380, 382, 389, 407, 418, 513, 531, 747, 774, 780, 806, 894, 903, 944, 950]}}, "density_of_states": {"bin_width_cm-1": 50, "percent_of_modes": [3, 8, 11, 12, 7, 7, 6, 9, 7, 3, 3, 0, 0, 0, 0, 8, 1, 7, 5, 1], "percent_imaginary": 1.2}, "mean_frequency_cm-1": null, "zero_point_energy_meV_per_atom": null, "vibrational_entropy_J_per_K_mol_atoms": null, "isochoric_heat_capacity_J_per_K_mol_atoms": null}, "ground_state": {"method": "r²SCAN", "program": "our DFT code", "energy_above_hull_meV_per_atom": 14, "magnetic_order": "none"}, "notes_on_the_results": {"notes": ["For the interpolation, each force constant, apart from the dipoles' part, which is summed by Ewald's method, is shared among its pair's periodic images, with weights that fall as the seventh power of their distance, and the shares are then adjusted to meet Born and Huang's conditions of rotational invariance and zero stress. That leaves the modes at the superlattice's own wavevectors as they were calculated.", "There are imaginary modes at 5 of the 6 wavevectors that were calculated. The lowest calculated mode is 55i cm⁻¹ at q = (0, 0, 1/2). It has 53% of its kinetic energy on Sr and 47% on O, and moves the atoms mostly along b. O moves furthest. So the crystal would distort at 0 K, unless zero-point motion prevents it. Heat can make such a structure stable, which harmonic phonons can't show.", "The sums over the modes don't count as values, since they need every mode to be real. With every imaginary mode, which is 1.2% of all, taken as a real one of the same size, the sums over the zone give a mean frequency of 382 cm⁻¹, a zero-point energy of 71.0 meV per atom, and at 298 K an entropy of 22.0 and a heat capacity of 18.4 J/(K·mol of atoms). The lowest gap in the spectrum runs from 455 to 473 cm⁻¹.", "The dispersion's lines are in the reciprocal axes of the conventional cell, and run from Γ up to the wave that doubles the primitive cell. A point with * is interpolated, which is least sure for the lowest branches, and can make a real mode imaginary, or an imaginary one real. At ζ = 0 the longitudinal modes have their shift for that direction."]}, "run_times": {"this_property": ["Our DFT code, r²SCAN single point, 101 runs: from 12 s (12 atoms, 64 k-points) to 31 s (24 atoms, 32 k-points) on 4 vCPUs (AMD EPYC), summing to 39 min.", "Our DFT code, r²SCAN DFPT permittivity and Born charges with their ground state (12 atoms, 48 k-points, further k-points of its own for the field's response): 12 s on 16 vCPUs (AMD EPYC).", "phonopy, phonon spectrum and thermal properties from given force constants (12 atoms): 4 s on 4 vCPUs (AMD EPYC).", "phonopy, phonon spectrum and thermal properties from given force constants (12 atoms): 23 s on 1 vCPU (Intel Xeon).", "phonopy, phonon density of states from given force constants (12 atoms): 7 s on 1 vCPU (Intel Xeon).", "phonopy, phonon dispersion from given force constants (12 atoms): 1 s on 1 vCPU (Intel Xeon).", "Together these used 2.6 vCPU-hours."]}}